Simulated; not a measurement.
{"formula": "VPd2", "space_group": "Immm", "property": "lattice thermal conductivity", "of": {"temperature_K": 300}, "method": {"name": "the phonons' Boltzmann equation with three-phonon, four-phonon and isotope scattering but none by electrons or spins, and wave-like tunnelling between branches, on forces from r²SCAN", "program": "The DFT code, phono3py 4.13 and FourPhonon 1.3, with our own scripts for the force constants", "known_error": "In our test on six metals, against the lattice's part in published calculations that have the electrons' scattering, three came within 15% and three were about 2 to 4 times too high, and four carbides and nitrides that we checked for their high values were 4 to 9 times too high."}, "notes": ["The conductivity is a mean over directions, for the perfect lattice as it is at 0 K, whether or not that survives to this temperature.", "The force constants were fitted to the forces in 108 randomly displaced supercells, without the long-range forces of Born charges, which need a gap.", "In r²SCAN the crystal has no gap, or one of under 0.1 eV. Heat that electrons carry, which is most of a good metal's, is left out, and so is their scattering of phonons. In our test, InAs, InSb and black phosphorus, whose calculated gaps are under 0.1 eV, came within 13% of their measured conductivities. Cu, TiC and θ-TaN came within 15% of the lattice's part in published calculations that have that scattering, but W was 4 times as high. Al was about 2 to 3.5 times as high as published even without it.", "The strongest bonds set the cubic forces' share, which says little of a loosely held atom.", "The carriers' medians are weighted by the heat that each mode carries, and that of the free path needn't be the product of the other two. These medians follow whichever modes still carry the heat, so more scattering can raise them.", "The carriers' speed along a direction is only its part that way, and the figures that name no direction are of the mean.", "Branches are counted from the lowest at each wavevector.", "The phonons' mesh has 5,950 wavevectors, and a listed mode's share of the heat is that of all its equivalent wavevectors together. The modes nearest Γ also stand for the longer waves that the mesh misses, so their shares, and those of the lowest frequencies, depend on the mesh.", "Tunnelling between branches is in the conductivity, and is left out of the shares of the heat and of the medians. Tunnelling isn't calculated again for any figure in grains, with one isotope or without four-phonon scattering.", "The grains' walls are taken to scatter every phonon.", "The heat capacity and the diffusivity too are the vibrations' alone.", "The supercells' electrons are smeared by 0.2 eV, which weakens any anomaly that comes from the Fermi surface.", "Wavevectors q are in the reciprocal axes of the conventional cell.", "The remaining notes are on the crystal's structure and ground state.", "r²SCAN can give a metal moments that are too large, or that the real one lacks, and can choose the wrong order.", "r²SCAN's large moments on V made several metals' volumes over 5% too large in our tests."], "caution": "The crystal's structure or ground state is in some doubt; see the notes after the results.", "structure": {"cell": {"a": 2.746, "b": 3.805, "c": 8.282}, "sites": [["V", "2a", 0, 0, 0], ["Pd", "4i", 0, 0, 0.3367]], "relaxed_in": "r²SCAN", "starting_structure": "a measured one from the Crystallography Open Database"}, "values": {"conductivity_W_per_m_K": 10, "conductivity_by_axis_W_per_m_K": {"a": 15, "b": 8.8, "c": 6.7}, "isotopically_pure_conductivity_W_per_m_K": 10, "conductivity_in_100_nm_grains_W_per_m_K": 7.8, "lattice_thermal_diffusivity_mm2_per_s": 3.7, "isochoric_heat_capacity_MJ_per_m3_K": 2.72, "heat_carriers": {"median_free_path_nm": 14, "median_speed_km_per_s": 2.2, "median_lifetime_ps": 6.5, "percent_of_heat_capacity_that_carries_half_the_heat": 5.1}, "heat_carriers_along_the_best_direction": {"median_speed_km_per_s": 1.7, "median_lifetime_ps": 5.9, "percent_of_heat_capacity_that_carries_half_the_heat": 6.4}, "heat_carriers_along_the_worst_direction": {"median_speed_km_per_s": 2.0, "median_lifetime_ps": 7.8, "percent_of_heat_capacity_that_carries_half_the_heat": 0.93}, "frequency_below_which_heat_is_carried_cm-1": {"50%": 96, "90%": 174}, "percent_of_heat_by_frequency_cm-1": {"0 to 20": 4, "20 to 40": 13, "40 to 60": 12, "60 to 80": 12, "80 to 100": 11, "100 to 120": 11, "120 to 140": 11, "140 to 160": 9, "160 to 180": 9, "180 to 200": 5, "over 200": 3}, "percent_of_heat_by_branch": {"1": 23, "2": 20, "3": 29, "4": 12, "5": 5, "6": 6, "7 to 9": 5}, "modes_that_carry_the_most_heat": [{"branch": 3, "at": "q = (0, 1/17, 0)", "equivalent_wavevectors": 2, "frequency_cm-1": 25, "speed_km_per_s": 4.8, "lifetime_ps": 180, "percent_of_heat": 2.6}, {"branch": 3, "at": "q = (1/25, 0, 1/7)", "equivalent_wavevectors": 4, "frequency_cm-1": 36, "speed_km_per_s": 4.7, "lifetime_ps": 58, "percent_of_heat": 1.4}, {"branch": 3, "at": "q = (1/25, 1/17, 1/7)", "equivalent_wavevectors": 8, "frequency_cm-1": 49, "speed_km_per_s": 5.2, "lifetime_ps": 22, "percent_of_heat": 1.2}, {"branch": 3, "at": "q = (0, 0, 1/7)", "equivalent_wavevectors": 2, "frequency_cm-1": 31, "speed_km_per_s": 5.2, "lifetime_ps": 51, "percent_of_heat": 1.0}, {"branch": 3, "at": "q = (0, 1/17, 1/7)", "equivalent_wavevectors": 4, "frequency_cm-1": 44, "speed_km_per_s": 5.5, "lifetime_ps": 25, "percent_of_heat": 0.9}, {"branch": 3, "at": "q = (1/25, 0, 0)", "equivalent_wavevectors": 2, "frequency_cm-1": 26, "speed_km_per_s": 5.3, "lifetime_ps": 52, "percent_of_heat": 0.8}, {"branch": 3, "at": "q = (1/25, 1/17, 0)", "equivalent_wavevectors": 4, "frequency_cm-1": 39, "speed_km_per_s": 5.4, "lifetime_ps": 26, "percent_of_heat": 0.8}, {"branch": 1, "at": "q = (1/25, 1/17, 1/7)", "equivalent_wavevectors": 8, "frequency_cm-1": 19, "speed_km_per_s": 2.7, "lifetime_ps": 50, "percent_of_heat": 0.7}], "heat_capacity_weighted_anharmonic_linewidth_percent_of_frequency": 0.94, "cubic_forces_at_classical_thermal_displacements_percent_of_harmonic": 16, "four_phonon_percent_of_heat_carrying_phonons_scattering": 8, "tunnelling_percent_of_conductivity": 1}, "ground_state": {"method": "r²SCAN", "program": "dft", "energy_above_hull_meV_per_atom": 0, "magnetic_order": "antiferromagnetic"}, "notes_on_the_results": {"notes": ["The forces are those of its antiferromagnetic order at 0 K. Its spins then have less symmetry than the crystal, so the fit averages the force constants over their domains, and misses the harmonic forces by 1.8%. Heat that the spins carry is left out, and so is their scattering of phonons.", "The conductivity would be 11% higher without four-phonon scattering, and 7% lower in the relaxation-time approximation.", "Our own correction for the longest sound waves, which phono3py's mesh samples poorly, gives 5% of the conductivity.", "A separate calculation of its harmonic spectrum, by frozen waves, found no imaginary mode at its own wavevectors.", "The remaining notes are on the crystal's structure and ground state.", "Learned potentials relaxed some other structures of this formula and put them higher, and DFT didn't calculate them, so one may still be lower.", "In its magnetic order, a distortion strains the crystal by up to 0.3%, which is averaged out in the structure that is given."]}, "run_times": {"this_property": ["Drawing of randomly displaced supercells: 1 s on 4 vCPUs (AMD EPYC).", "r²SCAN single point, 112 runs (spin-polarised): from 42 s (18 atoms, 54 k-points) to 13 min (30 atoms, 128 k-points) on 16 vCPUs, summing to 5.5 h.", "phono3py and FourPhonon, phonon Boltzmann transport with three-phonon scattering and randomly sampled four-phonon processes, after a fit of force constants to given forces (3 atoms, 5,950 three-phonon q-points): 6.2 min on 16 vCPUs (AMD EPYC).", "Together these used 90 vCPU-hours."]}}